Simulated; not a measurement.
{"formula": "RbNbBr3Cl3", "space_group": "R3m", "property": "electric field gradients and quadrupole couplings", "method": {"name": "r²SCAN+rVV10", "program": "dft", "known_error": "In our tests on 74 crystals, 83 quadrupole couplings of various elements lay typically 10% from the measured ones, and within 25% four times in five, though small ones can be far off."}, "notes": ["The gradients are for atoms at rest. Vzz is the tensor's principal value of largest size. A coupling is the size of eQVzz/h, for the isotope's tabulated quadrupole moment Q (Stone, IAEA, INDC(NDS)-0833, 2021).", "The remaining notes are on the crystal's structure and ground state.", "The gap of a halide in r²SCAN+rVV10 is typically 25 to 35% too narrow, by our tests."], "structure": {"cell": {"a": 7.269, "c": 17.283}, "sites": [["Rb", "3a", 0, 0, 0], ["Nb", "3a", 0, 0, 0.2528], ["Br", "9b", 0.1633, 0.8367, 0.3374], ["Cl", "9b", 0.1792, 0.8208, 0.8409]], "relaxed_in": "r²SCAN+rVV10", "starting_structure": "a calculated one, made by putting other elements into a structure from the Materials Project or the Crystallography Open Database and relaxing it with the learned potential PET-OMat"}, "values": {"sites": {"Rb": {"Vzz_1e21_V_per_m2": 0.35, "asymmetry": 0.0, "isotope": "87Rb", "quadrupole_coupling_size_MHz": 1.14, "highest_NQR_line_MHz": 0.571}, "Nb": {"Vzz_1e21_V_per_m2": 0.095, "asymmetry": 0.0, "isotope": "93Nb", "quadrupole_coupling_size_MHz": 0.733, "highest_NQR_line_MHz": 0.122}, "Br": {"Vzz_1e21_V_per_m2": 17.1, "asymmetry": 0.34, "isotope": "79Br", "quadrupole_coupling_size_MHz": 128, "highest_NQR_line_MHz": 65.2}, "Cl": {"Vzz_1e21_V_per_m2": 7.49, "asymmetry": 0.39, "Vzz_axis": "towards a neighbouring Nb", "isotope": "35Cl", "quadrupole_coupling_size_MHz": 14.8, "highest_NQR_line_MHz": 7.58}}}, "ground_state": {"method": "r²SCAN+rVV10", "program": "dft", "energy_above_hull_meV_per_atom": 33, "magnetic_order": "none"}, "notes_on_the_results": {"notes": ["By Löwdin's projections, Cl's p orbital along the axis of Vzz holds 1.71 electrons, and the two across it 1.83 each on average. These counts move charge from anions to cations, so they compare only between sites with like neighbours, and to about 0.03 electron. In our tests an imbalance of under 0.2 electron followed the gradient poorly."]}, "run_times": {"this_property": ["r²SCAN+rVV10 single point with electric field gradients (8 atoms, 175 k-points): 34 s on 4 vCPUs (Intel Xeon).", "r²SCAN+rVV10 single point (8 atoms, 175 k-points): 40 s on 4 vCPUs (Intel Xeon).", "Together these used 4.9 vCPU-minutes."]}}